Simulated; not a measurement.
{"formula": "Ti2NbMo", "space_group": "F-43m", "property": "plasma frequency and Fermi velocity", "method": {"name": "r²SCAN", "program": "The DFT code and BoltzTraP2 26.3.1", "known_error": "In our tests on 28 metals, its plasma frequencies missed the measured ones by 13% in the median and were mostly too high, most of all in the magnets Fe and FeSn, at 1.7 and 2.6 times the measured."}, "notes": ["BoltzTraP2 interpolated the bands from 120 irreducible k-points. The sums over the Fermi surface are at 300 K, without spin–orbit coupling. The plasma frequency is Drude's, unscreened. All electrons are taken to have one mean free path λ, which isn't calculated. Correlations that make electrons heavier are left out.", "These are the figures of the magnetic order that is given, and can change much with that order.", "The remaining notes are on the crystal's structure and ground state.", "r²SCAN can give a metal moments that are too large, or that the real one lacks, and can choose the wrong order."], "structure": {"cell": {"a": 6.462}, "sites": [["Ti", "4a", 0, 0, 0], ["Ti", "4c", 0.25, 0.25, 0.25], ["Nb", "4b", 0.5, 0.5, 0.5], ["Mo", "4d", 0.75, 0.75, 0.75]], "relaxed_in": "r²SCAN", "starting_structure": "a calculated one from the Open Quantum Materials Database"}, "values": {"plasma_frequency_eV": 6.15, "rms_fermi_velocity_1e5_m_per_s": 4.92, "resistivity_times_mean_free_path_1e-16_ohm_m2": 6.79, "spin_polarisation_of_current_percent": 31}, "ground_state": {"method": "r²SCAN", "program": "dft", "energy_above_hull_meV_per_atom": 33, "magnetic_order": "ferromagnetic"}, "notes_on_the_results": {"notes": ["The mean plasma frequency is 4.97 eV for the majority spin and 3.61 eV for the minority spin, which add in squares. In these sums the two spins have 0.66 and 0.34 states per eV and atom, with root-mean-square velocities of 4.91 and 4.94 × 10⁵ m/s. With one relaxation time, the current's spin polarisation is 31%, in favour of the majority spin."]}, "run_times": {"this_property": ["r²SCAN single point with band energies, 2 runs (4 atoms, 15×15×15 k-mesh, spin-polarised): 26 s (bands at 120 k-points) and 28 s (bands at 47 k-points) on 4 vCPUs.", "r²SCAN single point with band energies (4 atoms, 15×15×15 k-mesh, bands at 320 k-points, spin-polarised): 13 s on 16 vCPUs (AMD EPYC).", "BoltzTraP2, band interpolation and Boltzmann transport, 2 runs (4 atoms, 10 bands): 19 s (47 irreducible k-points) and 19 s (120 irreducible k-points) on 4 vCPUs (AMD EPYC).", "Together these used 9.6 vCPU-minutes."]}}